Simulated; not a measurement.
{"formula": "MgGaAlSe4", "space_group": "I-4", "property": "large polarons", "method": {"name": "r²SCAN+rVV10, by Fröhlich's model and Feynman's solution of it, from the band masses, the Born charges and the vibrations at Γ, with the response to a field in r²SCAN", "program": "dft", "known_error": "In our tests on six simple semiconductors and halides, the electrons' coupling lay within 20% of the value that follows from measurements in five (listed by Devreese, arXiv:cond-mat/0004497) and was half of it in CuCl (whose measured phonon we took from memory), and holes, edges of d or f bands and compounds of Pb, Bi or Po weren't tested."}, "notes": ["Spin–orbit coupling is left out. Where an edge is made of the levels of Se, other than s levels, it can change that carrier's mass severalfold, and the other values change with the mass.", "Masses are in electron masses, at the polar phonons' energy from each band edge, and α is the Fröhlich coupling. The model leaves out short-range forces, which can trap a carrier whatever its α.", "Here k is in the reciprocal vectors of the cell that is given.", "The remaining notes are on the crystal's structure and ground state.", "The gap in r²SCAN+rVV10 is typically 20 to 30% too narrow, by our tests."], "caution": "Some of these results are doubtful; see the notes after them.", "values": {"electron_frohlich_coupling": 0.582, "electron_polaron_binding_meV": 21, "electron_polaron_mass_m_e": 0.27, "hole_frohlich_coupling": null, "hole_polaron_binding_meV": null, "hole_polaron_mass_m_e": null, "mean_longitudinal_polar_phonon_meV": 36}, "structure": {"cell": {"a": 5.729, "c": 10.701}, "sites": [["Mg", "2a", 0, 0, 0], ["Ga", "2b", 0, 0, 0.5], ["Al", "2c", 0, 0.5, 0.25], ["Se", "8g", 0.2335, 0.2419, 0.636]], "relaxed_in": "r²SCAN+rVV10", "starting_structure": "a calculated one, made by putting other elements into a structure from the Materials Project or the Crystallography Open Database and relaxing it with the learned potential PET-OMat"}, "ground_state": {"method": "r²SCAN+rVV10", "program": "dft", "energy_above_hull_meV_per_atom": 1, "magnetic_order": "none"}, "notes_on_the_results": {"notes": ["ε∞ is 5.47 and ε₀ is 8.11, and 1/ε∞ − 1/ε₀, as a mean over directions, is 0.0597. The longitudinal polar modes that screen most lie between 17 and 49 meV.", "Electrons, at Γ: the conductivity mass is 0.24, and α uses ⟨√m⟩² = 0.24. Summed over the polar modes, α is 0.58, and with a mean phonon of 36 meV the length √(ħ/2mω) is 20.7 Å. The polaron is bound by 21.3 meV, and its mass is 0.27.", "Holes, at a point near k = (0.2, 0, 0.33): the conductivity mass is 0.99, and α uses ⟨√m⟩² = 1.6. Summed over the polar modes, α is 1.48, and with a mean phonon of 36 meV the length √(ħ/2mω) is 8.2 Å. The polaron is bound by 54.8 meV, and its mass is 1.5. With the band's anisotropy, the coupling is taken to add to the polaron's mass as α = 2.19 would in a round band. By direction and band, the masses run from about 0.43 to 10 or more, so one mass stands for them only roughly. None of these numbers for the holes counts as a value, since in r²SCAN+rVV10 another valley at a point near k = (0.03, 0.02, 0), or a flat stretch of the band, lies within 0.05 eV of their edge, and the model leaves that out."]}, "run_times": {"this_property": ["r²SCAN+rVV10 finite-difference Γ-point phonons with their ground state (7 atoms, 5×5×5 k-mesh): 41 s on 16 vCPUs (AMD EPYC).", "r²SCAN DFPT permittivity and Born charges with their ground state (7 atoms, 5×5×5 k-mesh, further k-points of its own for the field's response): 15 s on 16 vCPUs (AMD EPYC).", "r²SCAN+rVV10 single point with band energies, 5 runs (7 atoms, 4×4×4 k-mesh): from 7 s (bands at 1 k-point) to 16 s (bands at 49 k-points) on 4 vCPUs (AMD EPYC), summing to 55 s.", "r²SCAN+rVV10 single point with band energies (7 atoms, 4×4×4 k-mesh, bands at 393 k-points): 11 s on 16 vCPUs (AMD EPYC).", "Together these used 22 vCPU-minutes."]}}